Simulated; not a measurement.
{"material": "A free film of wurtzite (P6₃mc) ZnO with (0001) faces, 6 layers of cations thick, in a 2×2 cell, at its crystal's own lattice, with 4 × (Cl⁻ added on the polarisation's positive face and H⁺ added on its negative one) in the cell", "series": ["A free film of a compound in the phase wurtzite (P6₃mc) with (0001) faces, 6 layers of cations thick, in a 2×2 cell, at its crystal's own lattice, with 4 × (Cl⁻ added on the polarisation's positive face and H⁺ added on its negative one) in the cell. What changes is the compound.", "A free film of wurtzite (P6₃mc) ZnO with (0001) faces, 6 layers of cations thick, in a 2×2 cell, at its crystal's own lattice. What changes is what cancels the polarisation's bound charge.", "A free film of wurtzite (P6₃mc) ZnO with (0001) faces, 6 layers of cations thick, in a 2×2 cell, at its crystal's own lattice, with n × (Cl⁻ added on the polarisation's positive face and H⁺ added on its negative one) in the cell. What changes is the number n."], "method": "Plane-wave PAW DFT in VASP 6.6.1, with static nuclei and a 600 eV cutoff, on a neutral periodic film of Zn24O24Cl4H4 with 14 Å of vacuum and a dipole correction. It was cut from the crystal's r²SCAN+rVV10 structure (indexed on a cell of 3.231, 3.231 and 5.200 Å at 90.0°, 90.0° and 120.0°), with a face of 6.461 × 6.461 Å at 60.0°. Energies are on a 3×3 k-mesh. Levels are on a 3×3 one with Γ, which can miss a band's edge, and so are HSE06's energies, as differences from r²SCAN+rVV10's. One-shot HSE06 is HSE06's energy and levels on r²SCAN+rVV10's orbitals, without self-consistency. There is no vibrational energy, substrate or electrode. The learned potential PET-MAD, with an electrostatic term of ours, relaxed 1212 arrangements of a face on 1 cut of the crystal, with the inside held, and then 30 whole films. With its steps, r²SCAN+rVV10 relaxed 7 structures, and this is the lowest that keeps the phase. The others ended +0.00, +0.00, +0.10, +0.30, +0.30 and +0.40 eV from it. One that only DFT keeps may have little or no barrier against leaving its phase. No larger cell was searched, and no other phase unless the film fell into it. Its cations were cut only as they can be in the face's smallest cell. Every atom was free, with no symmetry. The other functionals' values are single points on that structure and on its crystal's. By our own marks, a film keeps its phase if at most a twentieth of its middle layers' bonds break, as few are new, and as vectors they lie within 0.28 Å of the crystal's on average. A bond that moves by over 1.2 Å counts as broken.", "known_errors": ["We have no measured energy for this sort of ending.", "The crystals' ionisation energies in HSE06, one-shot or self-consistent, against 9 from photoemission on oxides and GaN: 7% off on average (our mark is 10%), and 3 are too large in size; the changes between them are 71% off (mark 50%), and 24 of 27 go the right way. This missed our marks.", "A search with twice the effort, from another seed, found a lower form, by over 0.02 J/m², in 3 of 34 films with an ending or moved ions that keep their phase. The largest gain was 0.09 J/m², or 8% of their mean surface energy.", "The records give the forms so found, but a film with no such start may have missed as much.", "With hydrogen on the faces, the levels depend on which of several nearly tied arrangements is lowest. In 33 of our first 94 watered films with several forms, those within 0.1 eV of each other differed by over 0.5 eV in the vacuum's step, and by up to 1.9 eV, or 30% of an ionisation energy.", "In PBEsol, Quantum ESPRESSO's energies for each area differ from VASP's by 1.1% on average, in 82 of our bare films.", "On average over the 27 of our bare ZnO films that had both, one-shot HSE06 differs from self-consistent HSE06 by 0.4% in the energy for each area, +0.32 eV (+5.0%) in the ionisation energy and +0.09 eV (+3.4%) in the gap."], "doubts": ["Some of these results are doubtful; see the notes after them."], "thickness_at_the_crystal's_density_nm": 1.56, "r²SCAN+rVV10_phase": "Of the 48 bonds that its middle has as cut, it has broken 0, and it has made 0 new. As vectors they lie 0.03 Å from the crystal's. The coordination there is 4.0. So it keeps its phase.", "energies": {"about": "The film's energy over that of its crystal and the gases, for the area of its two faces, so it's their mean. The cell takes up 4 HCl, as free molecules at 0 K.", "excess_energy_J_per_m2": {"r²SCAN+rVV10": 0.543, "r²SCAN": 0.519, "PBEsol": 0.349, "LDA": 0.272, "one-shot HSE06": 0.54, "spread_as_percent_of_the_main_value": 50}, "the_compound's_usual_phase": "wurtzite (P6₃mc)", "the_film's_energy_over_that_phase's_crystal_and_the_gases_meV_per_cation": {"r²SCAN+rVV10": 102.2, "r²SCAN": 97.6, "PBEsol": 65.7, "LDA": 51.2, "one-shot HSE06": 101.5}, "energy_of_the_change_from_the_bare_film_eV": {"for": "each pair of charges", "r²SCAN+rVV10": -1.634, "r²SCAN": -1.503, "PBEsol": -1.474, "LDA": -1.569, "methods_agree_on_the_sign": "yes"}}, "r²SCAN+rVV10_stress": {"about": "The film's stress beyond its crystal's, as the mean of its two faces. It's positive where a face would shrink, and x is along the cell's first axis.", "excess_stress_N_per_m": {"xx": 1.61, "yy": 1.74, "xy": 0.11}}, "r²SCAN+rVV10_polarisation": {"the_crystal's_bound_charge_by_formal_charges": "1.92 e on each face of the cell (85 μC/cm²), positive on the top", "opposite_charge_of_the_moved_ions_e": 4, "cations'_mean_shift_against_the_anions_along_x_y_and_the_normal_A": {"in_the_crystal": [0.0, 0.0, 0.624], "in_the_film's_middle": [0.0, 0.0, 0.644]}, "about_that_shift": "The film's is the crystal's, plus the mean change in each middle cation's offset from the centre of the 5 anions that are its nearest in the unstrained crystal.", "that_shift_in_the_middle_along_the_crystal's_as_percent_of_it": 103}, "levels_eV": {"the_top's_vacuum_over_the_bottom's": {"r²SCAN+rVV10": 3.14, "r²SCAN": 3.17, "PBEsol": 3.04, "LDA": 3.06}, "about_the_edges": "Against the vacuum beside each face. The film's own edges are its last filled and first empty levels, wherever in the film they lie. The crystal's edges are those of the bulk, placed by the mean potential at the middle layers' cations, so they leave out surface states and confinement.", "the_film's_own_edges": {"r²SCAN+rVV10": {"top": {"ionisation_energy": 7.24, "electron_affinity": 5.65}, "bottom": {"ionisation_energy": 4.09, "electron_affinity": 2.51}, "gap": 1.59}, "one-shot HSE06": {"top": {"ionisation_energy": 7.64, "electron_affinity": 5.37}, "bottom": {"ionisation_energy": 4.5, "electron_affinity": 2.23}, "gap": 2.27}}, "the_crystal's_edges": {"r²SCAN+rVV10": {"top": {"ionisation_energy": 7.34, "electron_affinity": 6.16}, "bottom": {"ionisation_energy": 4.2, "electron_affinity": 3.02}, "gap": 1.18}, "one-shot HSE06": {"top": {"ionisation_energy": 8.41, "electron_affinity": 5.83}, "bottom": {"ionisation_energy": 5.27, "electron_affinity": 2.68}, "gap": 2.58}}}, "r²SCAN+rVV10_structure": {"about": "Coordinations are Hoppe's effective ones, with their weighted bond lengths. An anion's charge is Bader's, with its hydrogens'. A face's anions are those down to 1.2 Å under its outer layer of cations.", "space_group_within_0.05_A": "Cm", "its_cut_leaves_two_like_faces": false, "the_crystal": {"coordination": 4.0, "bond_A": 1.969, "bader_charge_e": 1.27, "anions": ["8 O on 4 cations at 1.97 Å, -1.27 e"]}, "layers_of_cations_from_the_top": {"coordination": [4.1, 4.0, 4.0, 4.0, 4.0, 3.1], "bond_A": [2.097, 1.971, 1.971, 1.971, 1.972, 2.015], "bader_charge_e": [1.26, 1.27, 1.27, 1.27, 1.27, 0.97]}, "spacings_between_them_A": [2.632, 2.606, 2.607, 2.609, 2.602], "their_changes_from_the_crystal's_percent": [1.2, 0.2, 0.3, 0.3, 0.1], "each_face's_anions_and_any_foreign_ones_inside": {"top": ["2 Cl on 1 cation at 2.34 Å, -0.31 e", "2 Cl on 2 cations at 2.62 Å, -0.31 e", "4 O on 4 cations at 1.98 Å, -1.26 e"], "bottom": ["1 O on 3 cations at 1.97 Å, -1.26 e", "2 OH on 3 cations at 2.09 Å, -0.65 e", "1 OH2 on 0 cations, -0.04 e"]}, "cell_A": [[6.461, 0.0, 0.0], [3.231, 5.596, 0.0], [0.0, 0.0, 32.8]], "fractional_positions": {"Cl": "0.9627 0.7701 0.7871; 0.3662 0.5683 0.7870; 0.7859 0.3585 0.7851; 0.4045 0.0490 0.7712", "Zn": "0.8393 0.8316 0.7176; 0.3347 0.3225 0.7170; 0.3348 0.8451 0.7170; 0.8278 0.3373 0.7153; 0.1703 0.6656 0.6379; 0.6671 0.1654 0.6367; 0.6672 0.6688 0.6367; 0.1620 0.1697 0.6347; 0.8347 0.8327 0.5572; 0.3336 0.3338 0.5572; 0.3336 0.8330 0.5572; 0.8315 0.3343 0.5567; 0.1690 0.6656 0.4776; 0.1666 0.1668 0.4776; 0.6655 0.1687 0.4776; 0.6654 0.6660 0.4776; 0.8328 0.8336 0.4001; 0.3332 0.8340 0.3973; 0.8339 0.3331 0.3973; 0.3332 0.3329 0.3973; 0.1016 0.6993 0.3197; 0.7010 0.6751 0.3193; 0.7010 0.1239 0.3193; 0.1486 0.1758 0.3164", "O": "0.1792 0.6615 0.6982; 0.6688 0.1622 0.6968; 0.6688 0.6715 0.6968; 0.1511 0.1756 0.6937; 0.8379 0.8317 0.6173; 0.3339 0.3344 0.6170; 0.3339 0.8330 0.6170; 0.8270 0.3371 0.6164; 0.1664 0.1670 0.5375; 0.1677 0.6663 0.5374; 0.6663 0.1661 0.5374; 0.6663 0.6679 0.5374; 0.8337 0.8332 0.4593; 0.8339 0.3331 0.4575; 0.3328 0.8342 0.4574; 0.3328 0.3332 0.4574; 0.6675 0.6686 0.3791; 0.6675 0.1640 0.3791; 0.1644 0.6679 0.3786; 0.1675 0.1663 0.3764; 0.3359 0.8255 0.3017; 0.3359 0.3386 0.3017; 0.8180 0.3410 0.3005; 0.5269 0.4865 0.2394", "H": "0.3577 0.7832 0.2729; 0.3576 0.3592 0.2729; 0.6629 0.4186 0.2600; 0.5997 0.4503 0.2129"}}, "notes_on_the_results": {"doubts": ["By formal charges, the crystal's polarisation and any moved ions leave over 11 μC/cm² on each face. So its energy and stress include those of the field and the changed polarisation throughout it, and aren't its faces' own.", "The bare film that its change counts from is only metastable, 0.14 J/m² over one that has left the phase, in r²SCAN+rVV10.", "Some of its molecules are on no cation, and can turn at little cost, so its levels and the vacuum's step are those of just one of many nearly tied arrangements."]}, "run_times": ["a crystal's r²SCAN+rVV10 relaxation in VASP, with steps from PET-MAD (4 atoms): 283 s on 8 vCPUs (AMD EPYC).", "a search of the faces with the learned potential PET-MAD, 5 runs (12 to 56 atoms): 183 to 873 s each on 16 vCPUs (AMD EPYC, Intel Xeon).", "a film's r²SCAN+rVV10 relaxation in VASP, with steps from PET-MAD, 13 runs (56 atoms): 1,123 to 4,875 s each on 32 vCPUs (AMD EPYC, Intel Xeon).", "relaxations with the learned potential PET-MAD, 2 runs (12 to 56 atoms): 25 to 30 s each on 8 vCPUs (AMD EPYC, Intel Xeon).", "a film's single points in VASP, in r²SCAN+rVV10, r²SCAN, PBEsol and the LDA, with Bader's charges by critic2 (56 atoms): 1,629 s on 32 vCPUs (AMD EPYC).", "a film's one-shot HSE06 single point in VASP, after one in r²SCAN+rVV10 (56 atoms): 1,809 s on 16 vCPUs (Intel Xeon).", "a crystal's single points in VASP, in r²SCAN+rVV10, r²SCAN, PBEsol and the LDA, with Bader's charges by critic2 (16 atoms): 358 s on 16 vCPUs (Intel Xeon).", "a crystal's one-shot HSE06 single point in VASP, after one in r²SCAN+rVV10 (16 atoms): 521 s on 16 vCPUs (AMD EPYC).", "a crystal's single points in VASP, in r²SCAN+rVV10, r²SCAN, PBEsol and the LDA, with Bader's charges by critic2, 2 runs (4 atoms): 164 to 258 s each on 8 vCPUs (AMD EPYC).", "a crystal's one-shot HSE06 single point in VASP, after one in r²SCAN+rVV10 (4 atoms): 370 s on 8 vCPUs (AMD EPYC).", "a film's r²SCAN+rVV10 relaxation in VASP, with steps from PET-MAD, 10 runs (12 atoms): 324 to 2,549 s each on 8 vCPUs (AMD EPYC, Intel Xeon).", "a film's single points in VASP, in r²SCAN+rVV10, r²SCAN, PBEsol and the LDA, with Bader's charges by critic2 (12 atoms): 905 s on 8 vCPUs (AMD EPYC).", "a film's r²SCAN+rVV10 single point in VASP, as a triplet (12 atoms): 965 s on 8 vCPUs (AMD EPYC).", "a molecule's r²SCAN+rVV10 relaxation in VASP, and its single points in the other functionals (2 atoms): 239 s on 16 vCPUs (AMD EPYC)."]}